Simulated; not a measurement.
{"formula": "KBr4", "space_group": "P-1", "property": "spin–orbit splittings at the band edges", "method": {"name": "r²SCAN with spin–orbit coupling", "program": "dft", "known_error": "In our tests on 11 semiconductors with no atom heavier than tellurium, r²SCAN's split-off energies were typically 5% under the measured ones (in Carrier and Wei, arXiv:cond-mat/0403409), while its gaps are usually too narrow, and its spin splittings have had only one test against measurement (Sakano et al., arXiv:1205.3005)."}, "notes": ["The bands, and so the gap, were made self-consistent with spin–orbit coupling, with no atom moved.", "The crystal has an inversion, which with time reversal keeps every level twofold, so no band's spins are split.", "Coordinates of k are in the reciprocal axes of the conventional cell.", "The remaining notes are on the crystal's structure and ground state.", "The gap of a halide in r²SCAN+rVV10 is typically 25 to 35% too narrow, by our tests."], "values": {"r²SCAN_gap_without_the_coupling_eV": 1.99, "r²SCAN_gap_with_the_coupling_eV": 1.92, "valence_top_at": "zone-boundary point k = (0.5, 0, −0.5)", "conduction_bottom_at": "near k = (−0.06, 0.29, 0.35)", "valence_spin_splitting_meV": 0, "valence_spin_splitting_coefficient_α_eV_Å": 0, "conduction_spin_splitting_meV": 0, "conduction_spin_splitting_coefficient_α_eV_Å": 0}, "structure": {"cell": {"a": 4.513, "b": 8.227, "c": 9.843, "alpha": 102.45, "beta": 93.04, "gamma": 109.32}, "sites": [["K", "2i", 0.176, 0.6819, 0.7637], ["Br", "1a", 0, 0, 0], ["Br", "1h", 0.5, 0.5, 0.5], ["Br", "2i", 0.1535, 0.0264, 0.2608], ["Br", "2i", 0.3475, 0.7307, 0.4], ["Br", "2i", 0.4563, 0.5734, 0.1152]], "relaxed_in": "r²SCAN+rVV10", "starting_structure": "a calculated one from the Alexandria database"}, "ground_state": {"method": "r²SCAN+rVV10", "program": "dft", "energy_above_hull_meV_per_atom": 32, "magnetic_order": "none"}, "notes_on_the_results": {"notes": ["Without the coupling, neither edge is a threefold level that lies clear of the other bands, so no split-off energy is given."]}, "run_times": {"this_property": ["r²SCAN single point (10 atoms, 30 k-points): 6 s on 4 vCPUs (AMD EPYC).", "r²SCAN single point (10 atoms, 140 k-points): 8 s on 16 vCPUs (Intel Xeon).", "r²SCAN single point with band energies, 3 runs (10 atoms, 30 k-points): from 5 s (bands at 138 k-points) to 7 s (bands at 84 k-points) on 16 vCPUs (AMD EPYC), summing to 17 s.", "r²SCAN single point with band energies (10 atoms, 30 k-points, bands at 30 k-points): 10 s on 4 vCPUs (AMD EPYC).", "r²SCAN+SOC single point with band energies (10 atoms, 30 k-points, with a search for the band edges over many further k-points): 15 s on 16 vCPUs (AMD EPYC).", "Together these used 12 vCPU-minutes."]}}